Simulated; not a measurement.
{"formula": "Ba7Pd(BO3)6", "space_group": "R-3", "property": "lattice thermal conductivity", "of": {"temperature_K": 600}, "method": {"name": "the phonons' Boltzmann equation with three-phonon, four-phonon and isotope scattering, and wave-like tunnelling between branches, on forces from r²SCAN", "program": "The DFT code, phono3py 4.13 and FourPhonon 1.3, with our own scripts for the force constants", "known_error": "In our test of r²SCAN near 300 K on 7 crystals with such strongly damped phonons, it was typically a factor of 1.4 from the measured value, and mostly too low."}, "notes": ["The crystal is taken as perfectly ordered, and any mixing of its elements on one kind of site, as in a solid solution, would usually lower the conductivity, and greatly if their masses differ widely.", "The conductivity is a mean over directions, for the perfect lattice as it is at 0 K, whether or not that survives to this temperature.", "The force constants were fitted to the forces in 48 randomly displaced supercells, with Born charges found by perturbation theory with r²SCAN.", "The strongest bonds set the cubic forces' share, which says little of a loosely held atom.", "The carriers' medians are weighted by the heat that each mode carries, and that of the free path needn't be the product of the other two. These medians follow whichever modes still carry the heat, so more scattering can raise them.", "Branches are counted from the lowest at each wavevector.", "The phonons' mesh has 135 wavevectors, and a listed mode's share of the heat is that of all its equivalent wavevectors together. The modes nearest Γ also stand for the longer waves that the mesh misses, so their shares, and those of the lowest frequencies, depend on the mesh. The four-phonon rates are sampled at random, so the lifetime and share of a mode that is scattered mostly that way can be far off.", "Tunnelling between branches is in the conductivity, and is left out of the shares of the heat and of the medians.", "An element's sites are numbered in the order in which the structure lists them.", "Wavevectors q are in the reciprocal axes of the conventional cell.", "The remaining notes are on the crystal's structure and ground state.", "In our tests on compounds of Rh, Ir, Pd, Pt or Au with oxygen or a halogen, the gap in r²SCAN was typically 30 to 50% narrower than HSE06's, which may itself be too wide."], "caution": "Some of these results are doubtful; see the notes after them.", "values": {"conductivity_W_per_m_K": 0.9, "conductivity_by_axis_W_per_m_K": {"a": 0.87, "b": 0.87, "c": 0.97}, "isotopically_pure_conductivity_W_per_m_K": 0.9, "conductivity_in_100_nm_grains_W_per_m_K": 0.84, "conductivity_by_axis_within_one_100_nm_grain_W_per_m_K": {"a": 0.81, "b": 0.81, "c": 0.91}, "frequency_below_which_heat_is_carried_in_100_nm_grains_cm-1": {"50%": 41, "90%": 122}, "percent_of_heat_by_the_lowest_three_branches_in_100_nm_grains": 70, "lattice_thermal_diffusivity_mm2_per_s": 0.37, "isochoric_heat_capacity_MJ_per_m3_K": 2.46, "heat_carriers": {"median_free_path_nm": 8.7, "median_speed_km_per_s": 2.0, "median_lifetime_ps": 4.1, "percent_of_heat_capacity_that_carries_half_the_heat": 0.48}, "frequency_below_which_heat_is_carried_cm-1": {"50%": 39, "90%": 113}, "percent_of_heat_by_frequency_cm-1": {"0 to 25": 18, "25 to 50": 51, "50 to 75": 12, "75 to 100": 7, "100 to 125": 3, "125 to 150": 2, "150 to 175": 1, "175 to 200": 1, "200 to 225": 0, "225 to 250": 1, "over 250": 5}, "percent_of_heat_by_branch": {"1": 30, "2": 24, "3": 19, "4": 2, "5": 1, "6": 1, "7 to 96": 22}, "modes_that_carry_the_most_heat": [{"branch": 3, "at": "q = (1/3, 0, 0)", "equivalent_wavevectors": 6, "frequency_cm-1": 42, "speed_km_per_s": 3.7, "lifetime_ps": 4.1, "percent_of_heat": 9.0}, {"branch": 1, "at": "q = (1/3, 0, 0)", "equivalent_wavevectors": 6, "frequency_cm-1": 23, "speed_km_per_s": 2.2, "lifetime_ps": 9.2, "percent_of_heat": 7.3}, {"branch": 1, "at": "q = (0, 1/3, 1/5)", "equivalent_wavevectors": 6, "frequency_cm-1": 27, "speed_km_per_s": 2.1, "lifetime_ps": 11, "percent_of_heat": 6.0}, {"branch": 3, "at": "q = (0, 0, 1/5)", "equivalent_wavevectors": 2, "frequency_cm-1": 35, "speed_km_per_s": 4.6, "lifetime_ps": 7.4, "percent_of_heat": 5.9}, {"branch": 2, "at": "q = (1/3, 0, 0)", "equivalent_wavevectors": 6, "frequency_cm-1": 24, "speed_km_per_s": 2.4, "lifetime_ps": 6.3, "percent_of_heat": 5.7}, {"branch": 2, "at": "q = (0, 1/3, 1/5)", "equivalent_wavevectors": 6, "frequency_cm-1": 29, "speed_km_per_s": 2.1, "lifetime_ps": 7.1, "percent_of_heat": 4.2}, {"branch": 1, "at": "q = (1/3, 0, 1/5)", "equivalent_wavevectors": 6, "frequency_cm-1": 27, "speed_km_per_s": 2.0, "lifetime_ps": 7.1, "percent_of_heat": 3.6}, {"branch": 2, "at": "q = (1/3, 0, 1/5)", "equivalent_wavevectors": 6, "frequency_cm-1": 28, "speed_km_per_s": 2.2, "lifetime_ps": 4.4, "percent_of_heat": 2.8}], "heat_capacity_weighted_anharmonic_linewidth_percent_of_frequency": 6.1, "cubic_forces_at_classical_thermal_displacements_percent_of_harmonic": 20, "four_phonon_percent_of_heat_carrying_phonons_scattering": 19, "tunnelling_percent_of_conductivity": 46}, "structure": {"cell": {"a": 13.068, "c": 9.537}, "sites": [["Ba", "3a", 0, 0, 0], ["Ba", "18f", 0.0365, 0.4678, 0.2994], ["Pd", "3b", 0, 0, 0.5], ["B", "18f", 0.057, 0.1881, 0.2545], ["O", "18f", 0.0096, 0.254, 0.2056], ["O", "18f", 0.0278, 0.1485, 0.3949], ["O", "18f", 0.0345, 0.866, 0.179]], "relaxed_in": "r²SCAN", "starting_structure": "a guess, made by putting other elements into another crystal's structure, and relaxing or resizing it with learned potentials"}, "ground_state": {"method": "r²SCAN", "program": "dft", "energy_above_hull_meV_per_atom": 0, "magnetic_order": "none"}, "notes_on_the_results": {"notes": ["The conductivity would be 13% higher without four-phonon scattering, and unchanged in the relaxation-time approximation.", "Our own correction for the longest sound waves, which phono3py's mesh samples poorly, gives 11% of the conductivity.", "The grains' walls are taken to scatter every phonon. The conductivity in grains includes 0.42 W/(m K) of tunnelling, which was calculated again with the walls' scattering added to the modes' widths. The values by axis within one grain include tunnelling.", "Tunnelling isn't calculated again for the mean values without four-phonon scattering and with one isotope of each element, but is held at 0.42 W/(m K).", "By the fitted force constants, the lowest optical mode at Γ is 61 cm⁻¹, moving the atoms mostly perpendicular to c, with 88% of its kinetic energy on Ba (48% on Ba2 and 41% on Ba1); and the lowest mode of the waves that double the cell, at q = (1/2, 0, 1/2), is 45 cm⁻¹, moving the atoms mostly perpendicular to c, with 91% of its kinetic energy on Ba (62% on Ba2 and 29% on Ba1). A mode can be low because its atoms are heavy, so these shares needn't show which atom is held most loosely.", "At 600 K its phonons are strongly damped. Heat then also shifts their frequencies, which is left out, and can change the value by a third or more.", "A separate calculation of its harmonic spectrum, by frozen waves, found no imaginary mode at its own wavevectors."]}, "run_times": {"this_property": ["Drawing of randomly displaced supercells: 3 s on 4 vCPUs (AMD EPYC).", "r²SCAN single point, 52 runs: from 8 s (96 atoms, 4 k-points) to 71 s (160 atoms, 12 k-points) on 16 vCPUs, summing to 24 min.", "r²SCAN DFPT permittivity and Born charges with their ground state (32 atoms, 28 k-points, further k-points of its own for the field's response): 34 s on 16 vCPUs (AMD EPYC).", "phono3py and FourPhonon, phonon Boltzmann transport with three-phonon scattering and randomly sampled four-phonon processes, after a fit of force constants to given forces (32 atoms, 135 three-phonon q-points): 6.7 min on 16 vCPUs (AMD EPYC).", "Together these used 8.3 vCPU-hours."]}}